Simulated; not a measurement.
{"formula": "TlH2PO3", "space_group": "Pna2_1", "property": "effective masses", "method": {"name": "r²SCAN without spin–orbit coupling or phonons, as the bare bands' conductivity masses, averaged over each edge's carriers at 300 K", "program": "The DFT code and BoltzTraP2 26.3.1", "known_error": "Without spin–orbit coupling, masses in compounds of Tl, Pb, Bi, Po or At can be far off, and in our tests on two lead chalcogenides were about four times the measured ones or more."}, "notes": ["A carrier's mass is the harmonic mean over directions.", "The distance to the next band is the least at one k-point, among the states within 0.1 eV of the edge.", "Spin–orbit coupling on its heavy atoms can change the masses markedly.", "Coordinates of k are in the reciprocal axes of the conventional cell.", "The remaining notes are on the crystal's structure and ground state.", "The gap in r²SCAN is typically 20 to 30% too narrow, by our tests.", "With spin–orbit coupling a gap in r²SCAN is usually too narrow, so it needn't be nearer the real one than the gap without."], "caution": "Some of these results are doubtful; see the notes after them.", "structure": {"cell": {"a": 6.655, "b": 6.842, "c": 8.879}, "sites": [["Tl", "4a", 0.0079, 0.0556, 0], ["H", "4a", 0.0543, 0.3917, 0.3688], ["H", "4a", 0.2186, 0.6969, 0.2185], ["P", "4a", 0.0333, 0.5091, 0.747], ["O", "4a", 0.1334, 0.6535, 0.6438], ["O", "4a", 0.1491, 0.5885, 0.1606], ["O", "4a", 0.1671, 0.3507, 0.8133]], "relaxed_in": "r²SCAN", "starting_structure": "a calculated one from the Materials Cloud three-dimensional crystals database, as copied in the data set Massive Atomic Diversity"}, "values": {"electron_mass_mₑ": 0.72, "electron_masses_by_direction_mₑ": {"along c": 0.39, "along a": 1.0, "along b": 1.6}, "electron_density_of_states_mass_mₑ": 0.85, "effective_density_of_conduction_states_at_300_K_per_cm3": 2e+19, "conduction_bottom_at": "Γ", "distance_to_the_next_conduction_band_eV": 0.51, "hole_mass_mₑ": 2.8, "hole_masses_by_direction_mₑ": {"along c": 2.1, "along a": 3.0, "along b": 4.0}, "hole_density_of_states_mass_mₑ": 4.6, "effective_density_of_valence_states_at_300_K_per_cm3": 2.5e+20, "valence_top_at": "Γ", "distance_to_the_next_valence_band_eV": 0.22}, "ground_state": {"method": "r²SCAN", "program": "dft", "energy_above_hull_meV_per_atom": 9, "magnetic_order": "none"}, "notes_on_the_results": {"notes": ["With spin–orbit coupling the valence top is at a point near k = (0, 0.17, 0), so the holes' masses may differ from these."]}, "run_times": {"this_property": ["r²SCAN single point with band energies, 5 runs (28 atoms, 24 k-points): from 12 s (bands at 36 k-points) to 42 s (bands at 320 k-points) on 16 vCPUs (AMD EPYC), summing to 2.7 min.", "r²SCAN single point with band energies (28 atoms, 24 k-points, bands at 1 k-point): 11 s on 4 vCPUs (AMD EPYC).", "BoltzTraP2, band interpolation and Boltzmann transport (28 atoms, 3 bands, 446 irreducible k-points): 3 s on 4 vCPUs (Intel Xeon).", "Together these used 45 vCPU-minutes."]}}